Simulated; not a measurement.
{"formula": "Ca3Zn2Ga4", "space_group": "C2/m", "property": "electric field gradients and quadrupole couplings", "method": {"name": "r²SCAN", "program": "dft", "known_error": "In our tests on 74 crystals, 83 quadrupole couplings of various elements lay typically 10% from the measured ones, and within 25% four times in five, though small ones can be far off."}, "notes": ["The gradients are for atoms at rest. Vzz is the tensor's principal value of largest size. A coupling is the size of eQVzz/h, for the isotope's tabulated quadrupole moment Q (Stone, IAEA, INDC(NDS)-0833, 2021). A site's number counts its element's sites in the structure's order."], "caution": "Some of these results are doubtful; see the notes after them.", "values": {"sites": {"Ca1": {"Vzz_1e21_V_per_m2": -1.78, "asymmetry": 0.36, "isotope": "43Ca", "quadrupole_coupling_size_MHz": 1.76, "highest_NQR_line_MHz": 0.372}, "Ca2": {"Vzz_1e21_V_per_m2": 0.98, "asymmetry": 0.41, "isotope": "43Ca", "quadrupole_coupling_size_MHz": 0.966, "highest_NQR_line_MHz": 0.204}, "Zn": {"Vzz_1e21_V_per_m2": 6.1, "asymmetry": 0.22, "isotope": "67Zn", "quadrupole_coupling_size_MHz": 18.0, "highest_NQR_line_MHz": 5.35}, "Ga1": {"Vzz_1e21_V_per_m2": 9.08, "asymmetry": 0.56, "Vzz_axis": "at 88° to its shortest bond (to Zn)", "isotope": "69Ga", "quadrupole_coupling_size_MHz": 37.5, "highest_NQR_line_MHz": 19.7}, "Ga2": {"Vzz_1e21_V_per_m2": 4.33, "asymmetry": 0.43, "Vzz_axis": "at 87° to its shortest bond (to Zn)", "isotope": "69Ga", "quadrupole_coupling_size_MHz": 17.9, "highest_NQR_line_MHz": 9.24}}}, "structure": {"cell": {"a": 10.771, "b": 4.392, "c": 8.56, "beta": 107.46}, "sites": [["Ca", "2a", 0, 0, 0], ["Ca", "4i", 0.3562, 0, 0.3188], ["Zn", "4i", 0.3481, 0, 0.6826], ["Ga", "4i", 0.0844, 0, 0.4132], ["Ga", "4i", 0.2728, 0, 0.9358]], "relaxed_in": "r²SCAN", "starting_structure": "a calculated one from the Alexandria database"}, "ground_state": {"method": "r²SCAN", "program": "dft", "energy_above_hull_meV_per_atom": 17, "magnetic_order": "none"}, "notes_on_the_results": {"notes": ["By Löwdin's projections, Ga1's p orbital along the axis of Vzz holds 0.83 electrons, and the two across it 0.98 each on average; Ga2's p orbital along the axis of Vzz holds 0.89 electrons, and the two across it 0.88 each on average. These counts move charge from anions to cations, so they compare only between sites with like neighbours, and to about 0.03 electron. In our tests an imbalance of under 0.2 electron followed the gradient poorly.", "At Ca1, Ca2 and Zn, a coarser mesh of k-points may change the gradient by up to a quarter, or by 0.04 × 10²¹ V/m² where it is small."]}, "run_times": {"this_property": ["r²SCAN single point with electric field gradients, 2 runs (9 atoms): 17 s (960 k-points) and 37 s (2,304 k-points) on 16 vCPUs (AMD EPYC).", "r²SCAN single point (9 atoms, 480 k-points): 16 s on 16 vCPUs (AMD EPYC).", "Together these used 19 vCPU-minutes."]}}